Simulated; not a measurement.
{"material": "amorphous Al₆₆La₃₄ oxide", "family": "amorphous high-κ oxides", "design": {"base": "Al", "second": "La", "second_percent": 34, "third": null, "third_percent": 0, "fourth": null, "fourth_percent": 0, "nitrogen": 0}, "nominal_atomic_percent": {"Al": 26.4, "La": 13.6, "O": 60.0}, "method": "One cell of this glass, which learned potentials quenched from the melt and DFT then relaxed. One cell's values scatter about the glass's. Springs kept the hot anions from pairing. So fast a quench leaves more disorder than a real glass has, and the composition may really crystallise or unmix. VASP then calculated the cells in r²SCAN+rVV10 at one k-point, without spin. A cell counts as relaxed if no force is over 0.15 eV/Å. A learned potential proposes how the ions follow a strain or a field, and directions in which it slides are pinned. That can leave one cell's modulus a fifth too high. The moduli are Voigt's averages, an upper bound. Neighbours are counted within 1.32 times the cation's usual distance to its three nearest anions, and their means are over the cations. The mean bond length averages each kind of bond's median. The formation energy is from the elements' crystals and molecules, whose runs had their own cutoff and k-meshes, with no correction. The electrons' responses are plain r²SCAN's. The spectrum is of independent electrons on a finer mesh, with the empty bands raised by HSE06's shift. Tauc's line is fitted where α is 30,000 to 200,000 per cm, and no gap is given where it ends well below the cells' lowest transitions. The index is at 633 nm, from ε∞ in a finite field, with that spectrum's dispersion.", "check_against_measurements": {"summary": "Against measurements on dense films and bulk glasses of oxides and oxynitrides, this method's mean error, and its root-mean-square error in a change, were: density 1% low and 5% (45 cases); Young's modulus 18% low and 21% (29 cases); index 1% high and 3% (34 cases); dielectric constant κ 3% low and 37% (76 cases); Tauc gap 13% low and 23% (31 cases, and 1 with no value). Over amorphous materials of all sorts, they were 1% high and 2% for 50 bond lengths, and 1% high and 13% for 53 coordination numbers. No formation energy or thermal conductivity was compared.", "properties": {"density": {"bar": "met", "least_change_taken_as_resolved": "12%"}, "Young's modulus": {"bar": "missed, with an error in a change of 21% (23% among films), against a bar of 11% and 64% for predicting no change", "least_change_taken_as_resolved": "26%"}, "refractive index": {"bar": "missed, with an error in a change of 4.1% among films, against a bar of 3.5% and 19% for predicting no change", "least_change_taken_as_resolved": "7%"}, "dielectric constant κ": {"bar": "missed, with an error in a change of 37% (45% among films), against a bar of 15% and 90% for predicting no change", "least_change_taken_as_resolved": "57%"}, "Tauc gap": {"bar": "missed, with an error in a change of 23%, against a bar of 9% and 39% for predicting no change", "least_change_taken_as_resolved": "26%"}, "mean bond length": {"bar": "missed, with an error in a change of 2.7% among films, against a bar of 2% and 22% for predicting no change", "least_change_taken_as_resolved": "4%"}, "mean coordination number": {"bar": "missed, with an error in a change of 13% (15% among films), against a bar of 10% and 69% for predicting no change", "least_change_taken_as_resolved": "17%"}}}, "atoms_in_the_cell": {"Al": 26, "La": 14, "O": 60}, "density_g_per_cm3": 4.598, "youngs_modulus_gpa": 104.279, "mean_coordination": 5.325, "mean_bond_length_angstrom": 2.142, "formation_energy_ev_per_atom": -3.439, "static_dielectric_constant": 18.273, "refractive_index": 1.846, "tauc_gap_ev": 5.936, "bulk_modulus_gpa": 98.102, "shear_modulus_gpa": 39.415, "electronic_dielectric_constant": 3.338, "hse06_gap_between_levels_at_gamma_ev": 5.601, "failures": [], "structure_from_the_learned_potential": {"cubic_cell_side_angstrom": 10.916, "positions_angstrom": {"Al": [[9.699, 8.282, 0.744], [7.925, 0.174, 8.43], [10.66, 3.073, 1.728], [3.778, 10.348, 10.622], [6.442, 0.667, 6.132], [1.324, 1.085, 6.071], [1.803, 8.362, 7.776], [6.335, 3.787, 8.831], [4.95, 10.288, 2.193], [5.088, 5.498, 3.951], [10.186, 8.826, 8.652], [1.592, 5.102, 7.854], [1.33, 0.458, 9.044], [10.501, 10.51, 2.166], [3.909, 7.679, 1.882], [9.681, 0.745, 10.78], [7.809, 0.553, 3.717], [7.422, 4.072, 1.743], [0.879, 7.583, 2.947], [5.441, 5.472, 0.186], [2.271, 1.15, 3.251], [6.429, 1.503, 10.769], [4.957, 9.48, 7.727], [7.666, 7.551, 7.15], [9.64, 5.703, 2.473], [9.931, 2.571, 4.588]], "La": [[9.861, 2.737, 7.879], [10.28, 6.237, 5.708], [5.12, 2.373, 2.984], [10.14, 9.843, 5.537], [8.788, 5.783, 9.654], [7.431, 8.272, 3.559], [3.126, 9.289, 4.786], [4.521, 6.151, 7.341], [3.97, 2.531, 6.719], [7.271, 4.179, 5.482], [2.122, 4.429, 3.742], [2.932, 2.985, 10.711], [1.245, 6.276, 10.792], [6.437, 8.554, 10.264]], "O": [[3.831, 6.345, 3.144], [10.541, 1.387, 5.763], [3.809, 0.231, 3.285], [3.698, 9.408, 1.169], [2.618, 0.66, 10.231], [6.483, 10.191, 8.552], [0.292, 5.915, 3.266], [5.697, 3.999, 7.21], [8.413, 8.017, 8.733], [5.97, 7.94, 7.539], [4.853, 10.853, 6.581], [9.632, 3.892, 5.723], [2.959, 4.154, 8.442], [5.817, 2.041, 5.224], [2.124, 6.722, 8.499], [1.16, 8.08, 4.573], [7.156, 5.358, 0.614], [6.369, 4.482, 3.146], [9.165, 10.461, 3.316], [7.617, 1.443, 7.264], [5.114, 8.661, 3.002], [5.503, 2.433, 9.582], [0.076, 8.042, 7.218], [6.427, 0.205, 2.736], [8.192, 5.863, 7.152], [5.91, 6.316, 5.238], [8.547, 8.131, 5.741], [1.131, 9.652, 8.816], [10.021, 10.067, 0.436], [1.542, 5.098, 6.103], [9.467, 10.351, 8.03], [8.022, 0.85, 10.126], [4.375, 4.276, 0.841], [0.015, 4.826, 8.632], [9.179, 4.067, 1.961], [10.166, 1.436, 1.39], [5.781, 5.437, 9.35], [7.444, 10.535, 5.184], [8.08, 3.676, 9.03], [1.504, 10.3, 6.025], [9.925, 6.425, 0.926], [1.037, 10.883, 3.078], [0.244, 2.956, 3.418], [2.37, 1.888, 4.924], [0.89, 4.008, 0.754], [10.548, 7.835, 10.078], [10.548, 8.599, 2.305], [3.415, 8.475, 6.959], [2.089, 7.418, 1.686], [7.941, 8.355, 1.071], [2.806, 2.476, 2.251], [10.815, 1.355, 9.604], [8.598, 6.234, 3.741], [8.324, 2.196, 4.021], [4.223, 9.312, 9.329], [4.836, 7.068, 0.505], [1.734, 1.566, 7.691], [5.281, 0.225, 0.412], [6.813, 2.535, 1.211], [4.21, 4.144, 4.719]]}}, "structure_relaxed_by_dft": {"cubic_cell_side_angstrom": 10.92, "positions_angstrom": {"Al": [[9.704, 8.282, 0.745], [7.923, 0.174, 8.434], [10.671, 3.066, 1.738], [3.77, 10.358, 10.637], [6.448, 0.666, 6.139], [1.331, 1.065, 6.096], [1.798, 8.395, 7.747], [6.341, 3.805, 8.841], [4.945, 10.285, 2.196], [5.095, 5.495, 3.945], [10.197, 8.838, 8.651], [1.592, 5.115, 7.842], [1.319, 0.46, 9.065], [10.508, 10.508, 2.169], [3.909, 7.673, 1.875], [9.67, 0.742, 10.795], [7.813, 0.541, 3.713], [7.437, 4.058, 1.752], [0.888, 7.584, 2.944], [5.462, 5.482, 0.181], [2.259, 1.164, 3.258], [6.424, 1.507, 10.772], [4.953, 9.491, 7.734], [7.667, 7.556, 7.148], [9.65, 5.702, 2.473], [9.942, 2.562, 4.596]], "La": [[9.864, 2.73, 7.887], [10.274, 6.239, 5.711], [5.127, 2.352, 2.986], [10.14, 9.844, 5.527], [8.799, 5.793, 9.648], [7.411, 8.256, 3.578], [3.147, 9.312, 4.791], [4.523, 6.165, 7.332], [3.982, 2.526, 6.734], [7.276, 4.181, 5.488], [2.125, 4.447, 3.769], [2.922, 2.993, 10.706], [1.245, 6.279, 10.774], [6.433, 8.558, 10.276]], "O": [[3.841, 6.322, 3.117], [10.555, 1.382, 5.774], [3.803, 0.24, 3.273], [3.708, 9.399, 1.17], [2.601, 0.661, 10.258], [6.475, 10.204, 8.55], [0.286, 5.923, 3.284], [5.704, 4.014, 7.219], [8.413, 8.014, 8.729], [5.971, 7.956, 7.523], [4.848, 10.87, 6.589], [9.638, 3.887, 5.724], [2.958, 4.173, 8.449], [5.824, 2.04, 5.229], [2.122, 6.741, 8.47], [1.2, 8.081, 4.565], [7.172, 5.341, 0.617], [6.374, 4.475, 3.147], [9.167, 10.446, 3.321], [7.626, 1.45, 7.265], [5.094, 8.66, 3.021], [5.508, 2.445, 9.58], [0.068, 8.042, 7.213], [6.425, 0.188, 2.741], [8.194, 5.866, 7.136], [5.916, 6.347, 5.215], [8.554, 8.134, 5.739], [1.116, 9.659, 8.816], [10.016, 10.067, 0.442], [1.548, 5.098, 6.09], [9.461, 10.352, 8.029], [8.013, 0.844, 10.133], [4.368, 4.294, 0.799], [0.006, 4.841, 8.605], [9.194, 4.063, 1.971], [10.164, 1.429, 1.402], [5.815, 5.47, 9.35], [7.44, 10.532, 5.184], [8.089, 3.685, 9.031], [1.502, 10.28, 6.075], [9.944, 6.425, 0.927], [1.031, 10.892, 3.091], [0.258, 2.944, 3.427], [2.379, 1.864, 4.946], [0.883, 4.016, 0.752], [10.544, 7.842, 10.078], [10.557, 8.599, 2.307], [3.429, 8.486, 6.96], [2.091, 7.406, 1.677], [7.94, 8.341, 1.059], [2.815, 2.495, 2.269], [10.805, 1.35, 9.618], [8.596, 6.234, 3.735], [8.338, 2.183, 4.019], [4.21, 9.325, 9.336], [4.869, 7.08, 0.509], [1.733, 1.565, 7.713], [5.257, 0.253, 0.428], [6.82, 2.527, 1.215], [4.222, 4.157, 4.748]]}}, "run_times": ["melt and quench on the learned potential PET-MAD-S 1.6 (with VASP's single points, to correct its pressure), 6 runs (100 atoms): 3,684 to 6,560 s each on 4 vCPUs (AMD EPYC, Intel Xeon).", "r²SCAN+rVV10 relaxation in VASP, 6 runs (100 atoms): 450 to 1,632 s each on 16 vCPUs (AMD EPYC).", "r²SCAN response to a field in VASP, 4 runs (100 atoms): 1,449 to 2,441 s each on 16 vCPUs (AMD EPYC).", "r²SCAN+rVV10 force constants in VASP, 4 runs (100 atoms): 585 to 1,030 s each on 16 vCPUs (AMD EPYC).", "r²SCAN+rVV10 elastic constants in VASP, 6 runs (100 atoms): 993 to 2,954 s each on 16 vCPUs (AMD EPYC, Intel Xeon).", "HSE06 levels in VASP, 4 runs (100 atoms): 184 to 316 s each on 16 vCPUs (AMD EPYC).", "r²SCAN optical spectrum in VASP, 4 runs (100 atoms): 812 to 1,065 s each on 16 vCPUs (AMD EPYC, Intel Xeon)."]}